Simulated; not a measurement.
{"formula": "Na3Y2MnO6", "space_group": "C2/m", "property": "relaxed structure and formation energy", "method": {"name": "r²SCAN+U (U = 1.7 eV on Mn)", "program": "dft", "known_error": "On oxides and halides with a U in our tests, it missed measured formation enthalpies by 0.03 eV per atom and volumes by 1% on average. Its competing phases and elements may have used any of our builds. Put on one zero, their energies agreed within 0.13 meV per atom in nine of ten, but about one magnetic run in fifty ended in another state."}, "notes": ["A learned potential took the relaxation's first steps, and DFT finished it. No distortion of lower symmetry was looked for, except any that an order of spins or orbitals brings, so the crystal may be unstable against one.", "The hull is built from a list of measured and predicted phases of these elements, in the same method. Most of those were relaxed by a learned potential and then loosely by DFT, which in a few left the potential's cell as it was.", "The energies of the metals with a U, and of O₂, F₂ and Cl₂, each have a shift that is fitted to measured formation enthalpies.", "A label such as Na1 counts that element's sites, in the structure's order.", "The formation energy is relative to bcc Na, hcp Y (ferromagnetic in r²SCAN, unlike the real metal; the moments lower that metal by about 40 meV per Y atom), Mn's fitted energy and O₂'s fitted energy.", "Our list of phases has no other structure of this formula, so none was compared.", "In our tests on oxides, the gap in r²SCAN with a U missed measured ones by 0.5 eV on average, and was about as often too wide as too narrow.", "r²SCAN+U can choose the wrong magnetic order, or give one to a crystal that really has none."], "caution": "Some of these results are doubtful; see the notes after them.", "structure": {"cell": {"a": 5.641, "b": 9.919, "c": 5.753, "beta": 108.4}, "sites": [["Na", "2a", 0, 0, 0], ["Na", "4g", 0, 0.3399, 0], ["Y", "4h", 0, 0.1695, 0.5], ["Mn", "2d", 0, 0.5, 0.5], ["O", "4i", 0.2702, 0, 0.6928], ["O", "8j", 0.2333, 0.3389, 0.7186]], "relaxed_in": "r²SCAN+U (U = 1.7 eV on Mn)", "before_relaxation": {"source": "a calculated one from the Alexandria database", "space_group": "C2/m", "cell": {"a": 5.707, "b": 10.032, "c": 5.847, "beta": 108.3}, "sites": [["Na", "2a", 0, 0, 0], ["Na", "4g", 0, 0.3398, 0], ["Y", "4h", 0, 0.1696, 0.5], ["Mn", "2d", 0, 0.5, 0.5], ["O", "4i", 0.268, 0, 0.6928], ["O", "8j", 0.2336, 0.3384, 0.7176]]}}, "values": {"formation_energy_eV_per_atom": -2.697, "energy_above_hull_meV_per_atom": 71, "band_gap_eV": 1.14, "gap_is_direct": false, "least_direct_gap_eV": 1.22, "density_g_per_cm3": 4.32, "volume_Å3_per_atom": 12.73, "magnetic_order": "ferromagnetic", "kind_of_order_is_decided_in_this_method": false, "net_moment_μB_per_formula_unit": 4.0, "dimensions_of_bonding": 3, "is_polar": false, "nearest_neighbours_Å": {"Mn–O": 1.95, "Y–O": 2.25, "Na–O": 2.39}, "neighbours": {"Na1": "6 O (4 at 2.43 and 2 at 2.67 Å) [NaO₆ octahedron, uneven bonds, angles 82 to 98°]", "Na2": "6 O (2 at 2.39, 2 at 2.42 and 2 at 2.55 Å) [NaO₆ octahedron, angles 78 to 102°]", "Y": "6 O (2 at 2.25, 2 at 2.26 and 2 at 2.30 Å) [YO₆ octahedron, angles 78 to 99°]", "Mn": "6 O (2 at 1.95 and 4 at 2.20 Å, the nearest two 180° apart) [MnO₆ octahedron, uneven bonds, angles 87 to 93°]", "O1": "1 Mn at 1.95 Å, 2 Y at 2.30 Å and 3 Na (2 at 2.42 and 1 at 2.67 Å)", "O2": "1 Mn at 2.20 Å, 2 Y at 2.25 and 2.26 Å and 3 Na (1 at 2.39, 1 at 2.43 and 1 at 2.55 Å)"}, "shortest_distances_of_other_pairs_Å": {"Na–Na": 3.18, "Y–Y": 3.24, "Y–Mn": 3.28, "Na–Mn": 3.29, "Na–Y": 3.33}, "lowest_mixture_of_other_formulas": [{"formula": "NaYO2", "space_group": "C2/c", "share_of_atoms": 0.667, "formation_energy_eV_per_atom": -3.127, "structure_is_from": "the Materials Project"}, {"formula": "NaMnO2", "space_group": "Pmmn", "share_of_atoms": 0.333, "formation_energy_eV_per_atom": -2.05, "structure_is_from": "the Materials Project"}], "energy_above_that_mixture_meV_per_atom": 71}, "notes_on_the_results": {"notes": ["The lowest orders that were compared lie within 1 meV per magnetic atom of each other, so in this method the crystal would order only below about 10 K, if at all, unless other pairs of spins couple more strongly.", "Through its 6 O, each Na shares edges with 6 Na, 4 Y and 2 Mn, and corners with 4 Y and 2 Mn. Through its 6 O, Y shares edges with 6 Na, 3 Y and 3 Mn, and corners with 6 Na. Through its 6 O, Mn shares edges with 6 Na and 6 Y, and corners with 6 Na.", "The magnetic order is undecided, since the lowest states are too close to rank with confidence.", "The gap depends on the order: in r²SCAN+U and on the same k-points, another state, with opposed spins and no net moment, has a gap that is 0.17 eV wider.", "Occupations of the d shells' natural orbitals, out of 1 for each spin, with U = 1.7 eV on Mn: Mn, majority 1.00 × 3, 0.99, 0.48 and minority 0.23, 0.15, 0.08 × 2, 0.05.", "The electrons with a U may settle in several states, and this is the lowest that a search found in this cell.", "The band gap is indirect, from the zone-boundary point k = (0, 1, 0) to a point near k = (0.55, 0, −0.42). Both edges of the gap belong to the majority spin. The least direct gap within one spin lies at a point near k = (0.47, 0, −0.49). Here k is in the reciprocal axes of the conventional cell."]}, "run_times": {"relaxation_and_ground_state": ["The learned potential PET-OMat, first guess at the structure, which DFT may not use (12 atoms): 8 s on 4 vCPUs (AMD EPYC).", "r²SCAN+U single point, 11 runs (spin-polarised): from 9 s (12 atoms, 40 k-points, light settings) to 26 s (24 atoms, 18 k-points, light settings) on 4 vCPUs (Intel Xeon), summing to 3.1 min.", "r²SCAN+U single point, 3 runs (spin-polarised): from 11 s (24 atoms, 24 k-points, light settings) to 23 s (24 atoms, 147 k-points) on 16 vCPUs (Intel Xeon), summing to 46 s.", "r²SCAN+U search for the lowest filling of the orbitals, 2 runs (12 atoms, 3×3×3 k-mesh, spin-polarised, light settings): 9 to 15 s each on 4 vCPUs (Intel Xeon).", "r²SCAN+U relaxation (12 atoms, 4×4×4 k-mesh, spin-polarised, 7 steps): 10 s on 16 vCPUs (Intel Xeon).", "r²SCAN+U single point with band energies, 2 runs (12 atoms, 294 k-points, spin-polarised): 14 s (bands at 25 k-points) and 19 s (bands at 132 k-points) on 16 vCPUs (Intel Xeon).", "Together these used 38 vCPU-minutes."]}}